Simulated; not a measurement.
{"material": "amorphous SiO₂/largely crystalline HfO₂ with an oxide layer of 75% Sc and 25% P", "family": "dipole layers between amorphous silica and largely crystalline hafnia", "design": {"dopant": "P", "codopant": "Sc", "share": 75}, "added_cations_1e14_per_cm2": {"P": 1.81, "Sc": 5.44}, "method": "Learned potentials made this structure. NEP89 quenched the two films, and PET-MAD relaxed them, and then, with every mass set to 25 u, melted the middle of the stack at 5000 K, held it at 3200 K for 4.5 ps, cooled it to 1400 K in 9 ps and then to 100 K, and relaxed it. r²SCAN at 500 eV (PAW, Γ point, dipole correction) then relaxed it for up to 12 steps, towards 0.12 eV/Å. Atoms tagged 0 stayed where the potentials put them, and those tagged 2 moved as one body. The undoped stacks' and crystalline oxides' values were calculated beforehand in the DFT code, with the same PAW files. A threshold shift is the vacuum step of a blank, which is the same stack with a layer of HfO₂, less this stack's. In trials with P alone, no chain of bonds joined the silica to the hafnia in 3 of 16 cells. The shift of such a cell is that of two separate faces with the oxide between them, and not of a bonded gate stack.", "check_against_measurements": "This method missed its check: for six elements, differences between mean shifts were 0.32 V off, where 0.25 was allowed and predicting no change gives 0.44. That supports a large change's direction, and not its size. The other quantities are unchecked. No measured shift was compared for P. Measured with Sc alone, in other stacks: −0.05 V for a whole film of its oxide, with fixed charge taken out (Adachi et al., ECS Transactions 11(4), 157, 2007).", "limits": "There is no silicon channel, gate metal or fixed charge, and the layer was put at the interface by hand. The potentials have no explicit long-range electrostatics. PET-MAD's energies favour large dipoles more than r²SCAN's do, so it probably exaggerates differences between layers. The slab's free faces can set its gap. The melt's height is fixed by an assumed volume for each oxide, which the added thickness mostly repeats.", "note": "This is one small glass. Its step scatters from glass to glass by 0.6 to 1.2 V, depending on the layer, so only the mean of many is a prediction. A state's shares are as the DFT code divides it among the atoms, and another division would give other shares.", "zero_of_the_shifts": "The blank only adds HfO₂ to HfO₂, which should shift nothing, yet its vacuum step lies 0.26 ± 0.05 V from that of the stack with no layer, for an unknown cause. So the zero of these shifts is unsure by about that much, and those from the blank were mostly more negative than the measured ones. This layer's mean shift is negative from the blank and positive from the stack with no layer, so the calculation doesn't show which way it moves a threshold.", "threshold_shift_of_all_cells_V": {"mean": -0.219, "standard_error": 0.077, "cells": 128, "mean_from_the_stack_with_no_layer": 0.046}, "r2SCAN": {"vacuum_step_hafnia_less_silica_eV": -2.061, "slab_gap_eV": 3.796, "highest_filled_state_shares": {"O": 0.95, "Si": 0.02, "Hf": 0.01, "Sc": 0.01, "P": 0.0}, "lowest_empty_state_shares": {"O": 0.39, "Si": 0.0, "Hf": 0.61, "Sc": 0.0, "P": 0.0}, "threshold_shift_V": 1.045, "largest_force_left_eV_per_angstrom": 0.059, "dopants": {"P": {"effective_coordination_number": 3.98, "oxygen_bond_angstrom": 1.542, "share_of_its_oxygens_on_Si": 0.25, "share_of_its_oxygens_on_Hf": 0.38}, "Sc": {"effective_coordination_number": 4.99, "oxygen_bond_angstrom": 2.092, "share_of_its_oxygens_on_Si": 0.4, "share_of_its_oxygens_on_Hf": 0.56}}, "Si_O_Si_bridges": 42, "oxygens_on_one_Si": 13, "O_O_bonds": 0}, "structure_from_the_learned_potentials": {"cell_angstrom": [10.5, 10.5, 29.0], "elements": "O Si O O O Si Si Si Si O O Si O O O O Si O O O O O O Si O Si O O O O O Si O O O O Si O O Si O O Si O Si Si O O O Si Si Si Si O Si Si O Si O O O Si Si O O O O O O O O O O Hf O O O Hf Hf Hf O O O Hf O O O O Hf Hf Hf Hf O Hf Hf O O O O O Hf Hf O O O Hf Hf Hf O O O O O O O Hf O O O O O O O Hf O O Hf Hf Hf O O Hf O O O O Hf O O O O O O Hf Sc Sc O O O O O O O Sc Sc P Sc O Sc O O O P O O O", "tags": "1001110111111100000110001101011101111010101110000101000111010000011100012222111221212111111121221122212122212222111211122112121221112211221122121111111111111111111111", "positions_angstrom": [[0.268, 8.532, 13.08], [4.524, 10.298, 5.788], [1.972, 4.996, 6.334], [3.573, 0.022, 9.921], [1.791, 5.091, 10.444], [3.342, 3.061, 12.389], [3.104, 3.962, 6.904], [8.844, 5.784, 11.557], [6.315, 8.716, 12.228], [0.84, 8.408, 10.361], [1.823, 6.675, 19.917], [0.736, 9.28, 11.733], [3.636, 1.51, 12.068], [7.637, 4.873, 10.838], [4.598, 0.019, 7.426], [3.506, 0.895, 5.125], [0.924, 6.164, 6.799], [7.426, 4.479, 6.181], [9.435, 8.549, 8.498], [10.067, 4.761, 11.93], [7.652, 9.216, 11.44], [1.912, 10.171, 6.73], [0.801, 6.593, 8.368], [9.848, 1.529, 6.132], [6.584, 8.64, 13.803], [3.387, 6.97, 16.103], [3.828, 8.836, 5.564], [7.857, 1.096, 12.225], [4.62, 3.964, 6.237], [1.774, 3.423, 12.459], [4.183, 6.314, 9.936], [10.391, 7.521, 9.367], [3.237, 8.404, 8.083], [4.94, 9.761, 12.223], [5.036, 6.558, 16.306], [3.636, 7.961, 14.713], [3.62, 0.001, 11.543], [7.57, 10.186, 7.381], [8.66, 2.457, 14.12], [2.565, 8.672, 6.608], [10.141, 10.449, 11.531], [9.697, 3.078, 6.539], [7.963, 0.968, 13.853], [5.851, 7.372, 11.498], [5.521, 7.212, 9.918], [2.15, 1.126, 6.008], [9.974, 0.565, 7.445], [9.91, 5.659, 6.415], [6.497, 2.114, 6.768], [3.332, 4.943, 9.96], [7.138, 0.727, 6.198], [8.551, 0.052, 11.205], [8.919, 4.444, 6.887], [8.658, 4.427, 8.506], [4.135, 9.626, 8.711], [7.294, 4.992, 9.245], [5.34, 8.734, 9.359], [1.176, 4.873, 11.954], [6.092, 4.233, 8.383], [2.272, 9.764, 12.073], [2.488, 2.455, 6.904], [8.942, 10.105, 8.264], [6.124, 3.7, 6.84], [1.508, 7.546, 6.125], [8.492, 1.073, 5.353], [6.743, 6.534, 9.096], [8.53, 0.375, 9.634], [9.415, 6.659, 10.286], [3.309, 4.565, 8.369], [6.03, 0.002, 5.252], [0.724, 1.404, 5.275], [3.978, 3.936, 11.141], [3.625, 2.697, 22.057], [5.375, 3.814, 22.338], [0.128, 5.224, 21.857], [5.369, 5.184, 23.807], [8.52, 8.452, 16.301], [5.42, 7.902, 17.987], [7.113, 5.381, 19.681], [7.128, 1.23, 23.448], [7.126, 10.474, 21.866], [5.425, 1.331, 20.137], [1.874, 10.434, 23.82], [5.342, 2.619, 18.576], [7.123, 7.948, 22.049], [5.403, 9.276, 20.225], [8.849, 9.262, 20.197], [0.047, 9.241, 18.267], [1.848, 8.144, 18.422], [3.811, 10.488, 19.799], [0.13, 5.446, 19.71], [2.056, 2.959, 18.173], [3.614, 5.224, 21.857], [7.056, 0.09, 19.734], [8.879, 3.812, 22.341], [8.872, 5.187, 23.808], [3.453, 1.545, 18.558], [5.376, 6.564, 19.673], [8.881, 10.435, 23.818], [5.376, 10.435, 23.821], [5.373, 9.065, 22.348], [3.621, 5.488, 19.712], [3.622, 10.473, 21.864], [1.869, 9.624, 20.135], [0.128, 2.697, 22.059], [3.619, 6.476, 23.442], [1.876, 3.815, 22.345], [10.447, 0.056, 19.779], [0.127, 10.475, 21.86], [0.122, 7.949, 22.052], [5.379, 2.377, 23.868], [1.868, 7.628, 23.872], [8.962, 4.055, 20.114], [1.879, 4.044, 20.096], [3.39, 6.728, 17.946], [3.627, 1.228, 23.448], [5.397, 4.04, 20.222], [8.857, 6.543, 19.802], [7.137, 9.086, 18.355], [1.878, 2.377, 23.875], [5.373, 7.625, 23.87], [8.87, 2.375, 16.579], [3.683, 9.139, 18.328], [7.12, 6.478, 23.437], [3.942, 1.008, 15.124], [7.118, 5.223, 21.853], [0.587, 5.578, 16.232], [8.874, 9.065, 22.344], [0.128, 1.226, 23.448], [6.663, 1.114, 17.94], [10.355, 6.852, 15.013], [8.863, 7.96, 18.232], [7.13, 2.698, 22.054], [8.869, 7.627, 23.869], [5.606, 9.229, 16.379], [0.311, 4.203, 17.974], [1.871, 9.065, 22.345], [3.621, 7.948, 22.058], [0.576, 1.677, 18.74], [3.782, 4.104, 18.278], [1.872, 5.185, 23.819], [8.877, 2.378, 23.875], [8.753, 1.254, 19.736], [0.122, 6.479, 23.442], [4.906, 9.684, 14.627], [7.349, 10.198, 16.356], [0.105, 6.687, 17.939], [8.848, 10.255, 14.436], [10.282, 3.984, 15.26], [7.847, 4.424, 15.441], [8.448, 6.711, 12.796], [1.755, 6.057, 12.857], [6.589, 0.774, 14.702], [9.186, 2.753, 18.535], [8.886, 8.131, 14.205], [3.875, 2.505, 15.369], [6.312, 4.984, 16.522], [2.47, 5.678, 15.604], [1.639, 7.488, 14.106], [6.958, 3.932, 18.188], [3.916, 3.261, 13.962], [1.975, 7.939, 16.421], [8.911, 3.317, 15.368], [7.157, 6.497, 17.844], [2.562, 2.818, 16.156], [5.066, 3.098, 16.206]]}, "structure_after_r2SCAN": {"cell_angstrom": [10.5, 10.5, 29.0], "elements": "O Si O O O Si Si Si Si O O Si O O O O Si O O O O O O Si O Si O O O O O Si O O O O Si O O Si O O Si O Si Si O O O Si Si Si Si O Si Si O Si O O O Si Si O O O O O O O O O O Hf O O O Hf Hf Hf O O O Hf O O O O Hf Hf Hf Hf O Hf Hf O O O O O Hf Hf O O O Hf Hf Hf O O O O O O O Hf O O O O O O O Hf O O Hf Hf Hf O O Hf O O O O Hf O O O O O O Hf Sc Sc O O O O O O O Sc Sc P Sc O Sc O O O P O O O", "tags": "1001110111111100000110001101011101111010101110000101000111010000011100012222111221212111111121221122212122212222111211122112121221112211221122121111111111111111111111", "positions_angstrom": [[0.31, 8.553, 12.997], [4.524, 10.298, 5.788], [1.972, 4.996, 6.334], [3.572, 0.044, 9.897], [1.813, 5.078, 10.399], [3.409, 3.084, 12.317], [3.104, 3.962, 6.904], [8.882, 5.756, 11.534], [6.392, 8.734, 12.162], [0.876, 8.43, 10.309], [2.044, 6.657, 19.73], [0.785, 9.313, 11.665], [3.655, 1.52, 12.031], [7.657, 4.866, 10.829], [4.598, 0.019, 7.426], [3.506, 0.895, 5.125], [0.924, 6.164, 6.799], [7.426, 4.479, 6.181], [9.435, 8.549, 8.498], [10.115, 4.744, 11.901], [7.742, 9.205, 11.374], [1.912, 10.171, 6.73], [0.801, 6.593, 8.368], [9.848, 1.529, 6.132], [6.696, 8.699, 13.727], [3.602, 6.992, 15.907], [3.828, 8.836, 5.564], [7.878, 1.11, 12.134], [4.62, 3.964, 6.237], [1.85, 3.462, 12.453], [4.198, 6.338, 9.925], [10.401, 7.528, 9.354], [3.237, 8.404, 8.083], [5.016, 9.793, 12.153], [5.252, 6.601, 16.118], [3.829, 8.007, 14.536], [3.667, 0.014, 11.512], [7.57, 10.186, 7.381], [8.774, 2.505, 13.94], [2.565, 8.672, 6.608], [10.201, 10.493, 11.465], [9.697, 3.078, 6.539], [8.042, 1.024, 13.75], [5.906, 7.381, 11.471], [5.544, 7.221, 9.897], [2.15, 1.126, 6.008], [9.974, 0.565, 7.445], [9.91, 5.659, 6.415], [6.497, 2.114, 6.768], [3.356, 4.963, 9.933], [7.138, 0.727, 6.198], [8.605, 0.067, 11.15], [8.919, 4.444, 6.887], [8.658, 4.427, 8.506], [4.135, 9.626, 8.711], [7.297, 4.988, 9.238], [5.349, 8.746, 9.356], [1.222, 4.887, 11.912], [6.092, 4.233, 8.383], [2.33, 9.747, 12.052], [2.488, 2.455, 6.904], [8.942, 10.105, 8.264], [6.124, 3.7, 6.84], [1.508, 7.546, 6.125], [8.492, 1.073, 5.353], [6.762, 6.535, 9.078], [8.539, 0.422, 9.598], [9.442, 6.668, 10.291], [3.309, 4.565, 8.369], [6.03, 0.002, 5.252], [0.724, 1.404, 5.275], [4.034, 3.943, 11.07], [3.862, 2.675, 21.842], [5.612, 3.792, 22.124], [0.365, 5.202, 21.642], [5.605, 5.163, 23.592], [8.697, 8.434, 16.126], [5.666, 7.916, 17.805], [7.334, 5.362, 19.468], [7.365, 1.209, 23.233], [7.362, 10.452, 21.651], [5.651, 1.305, 19.928], [2.111, 10.413, 23.605], [5.564, 2.608, 18.38], [7.359, 7.926, 21.834], [5.64, 9.255, 20.007], [9.09, 9.236, 19.994], [0.269, 9.23, 18.049], [2.061, 8.125, 18.224], [4.037, 10.469, 19.586], [0.353, 5.429, 19.499], [2.27, 2.947, 18.008], [3.85, 5.203, 21.642], [7.296, 0.086, 19.531], [9.116, 3.791, 22.126], [9.109, 5.166, 23.594], [3.671, 1.531, 18.361], [5.595, 6.539, 19.47], [9.117, 10.413, 23.603], [5.612, 10.414, 23.606], [5.61, 9.044, 22.134], [3.842, 5.487, 19.506], [3.859, 10.451, 21.65], [2.095, 9.604, 19.929], [0.364, 2.676, 21.844], [3.856, 6.454, 23.227], [2.112, 3.793, 22.13], [10.68, 0.03, 19.568], [0.364, 10.454, 21.646], [0.358, 7.928, 21.837], [5.616, 2.356, 23.653], [2.104, 7.606, 23.657], [9.187, 4.03, 19.902], [2.094, 4.019, 19.904], [3.574, 6.703, 17.732], [3.863, 1.206, 23.233], [5.643, 4.012, 20.019], [9.082, 6.519, 19.595], [7.383, 9.086, 18.163], [2.115, 2.356, 23.66], [5.61, 7.604, 23.655], [9.093, 2.404, 16.376], [3.902, 9.107, 18.148], [7.357, 6.456, 23.222], [4.043, 1.053, 14.992], [7.355, 5.202, 21.638], [0.824, 5.544, 16.017], [9.11, 9.044, 22.13], [0.364, 1.205, 23.234], [6.934, 1.134, 17.758], [10.55, 6.867, 14.898], [9.101, 7.94, 18.03], [7.366, 2.677, 21.839], [9.106, 7.606, 23.654], [5.781, 9.272, 16.256], [0.529, 4.182, 17.772], [2.108, 9.044, 22.13], [3.858, 7.927, 21.843], [0.795, 1.654, 18.547], [3.998, 4.095, 18.104], [2.109, 5.164, 23.604], [9.113, 2.356, 23.66], [8.995, 1.231, 19.551], [0.358, 6.458, 23.227], [5.038, 9.749, 14.526], [7.551, 10.206, 16.18], [0.346, 6.664, 17.743], [8.926, 10.311, 14.342], [10.493, 3.986, 15.018], [8.085, 4.483, 15.292], [8.488, 6.665, 12.785], [1.815, 6.116, 12.744], [6.688, 0.846, 14.618], [9.422, 2.723, 18.333], [9.023, 8.117, 14.086], [4.036, 2.549, 15.22], [6.508, 5.002, 16.32], [2.69, 5.713, 15.379], [1.799, 7.575, 13.968], [7.153, 3.94, 17.969], [4.085, 3.311, 13.833], [2.186, 7.97, 16.227], [9.116, 3.351, 15.173], [7.374, 6.494, 17.649], [2.729, 2.898, 15.996], [5.246, 3.107, 16.044]]}, "run_times": ["melt and quench of 2 cells with the learned potential PET-MAD, 64 runs (166 atoms): 2,189 to 5,757 s each on 4 vCPUs (AMD EPYC, Intel Xeon).", "r²SCAN relaxation, 128 runs (166 atoms): 149 to 872 s each on 16 vCPUs (AMD EPYC, Intel Xeon).", "HSE06 single point, 4 runs (166 atoms): 520 to 951 s each on 16 vCPUs (AMD EPYC, Intel Xeon)."]}